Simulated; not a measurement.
{"formula": "Na2BeSnAs2", "space_group": "P3m1", "property": "spin–orbit splittings at the band edges", "method": {"name": "r²SCAN with spin–orbit coupling", "program": "dft", "known_error": "In our tests on 11 semiconductors with no atom heavier than tellurium, r²SCAN's split-off energies were typically 5% under the measured ones (in Carrier and Wei, arXiv:cond-mat/0403409), while its gaps are usually too narrow, and its spin splittings have had only one test against measurement (Sakano et al., arXiv:1205.3005)."}, "notes": ["The bands, and so the gap, were made self-consistent with spin–orbit coupling, with no atom moved.", "The remaining notes are on the crystal's structure and ground state.", "With spin–orbit coupling a gap in r²SCAN is usually too narrow, so it needn't be nearer the real one than the gap without."], "structure": {"cell": {"a": 3.893, "c": 10.544}, "sites": [["Na", "1a", 0, 0, 0], ["Na", "1a", 0, 0, 0.4232], ["Be", "1b", "1/3", "2/3", 0.2112], ["Sn", "1c", "2/3", "1/3", 0.7482], ["As", "1b", "1/3", "2/3", 0.6146], ["As", "1c", "2/3", "1/3", 0.2088]], "relaxed_in": "r²SCAN", "starting_structure": "a calculated one from the Open Quantum Materials Database"}, "values": {"r²SCAN_gap_without_the_coupling_eV": 0.87, "r²SCAN_gap_with_the_coupling_eV": 0.74, "valence_top_at": "Γ", "conduction_bottom_at": "L", "valence_spin_splitting_meV": 0, "valence_spin_splitting_coefficient_α_eV_Å": "under 0.05", "conduction_spin_splitting_meV": 0, "conduction_spin_splitting_coefficient_α_eV_Å": 0.08}, "ground_state": {"method": "r²SCAN", "program": "dft", "energy_above_hull_meV_per_atom": 27, "magnetic_order": "none"}, "notes_on_the_results": {"notes": ["Without the coupling, neither edge is a threefold level that lies clear of the other bands, so no split-off energy is given.", "Spins at the valence edge: the band's two branches lie within 1 meV of each other. Near Γ they have no splitting that is linear in k, or one with a coefficient under 0.05 eV Å.", "Spins at the conduction edge: the band's two branches lie within 1 meV of each other. Near L they part by 2αk, with a linear coefficient α of 0.08 eV Å along [0 1 0], under 0.05 roughly along [3 1 2], and next to nothing at right angles to both. The spins mix Rashba's pattern with Dresselhaus's. Their component along any one axis makes up at most 86% of their squared length, with each direction of k weighted by its splitting squared. The points that are equivalent to it, or nearly, have other axes, and over them all the share is 53%. Rashba's pattern makes up 84% of the spins' squared length, with the same weights.", "The remaining notes are on the crystal's structure and ground state.", "At its size, the gap in r²SCAN is typically 20 to 40% too narrow, by our tests, and can be under half the real one."]}, "run_times": {"this_property": ["r²SCAN+SOC single point with band energies (6 atoms, 144 k-points, with a search for the band edges over many further k-points): 10 s on 16 vCPUs (AMD EPYC)."]}}